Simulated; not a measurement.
{"series": "CHCCHC* → 2 CHC*, on the clean faces of conductors", "what_changes": "the face", "about": "These values are gathered from the members' own records, and the series may have further members that aren't given here. A pair of members is compared in the methods that have both. The methods disagree on it if two put it in opposite orders, each by more than any stated margin, and it's otherwise too close to tell if one is within that margin. Signs are counted likewise. A percentage is null where the mean size is within the margin. Agreement between methods doesn't show that they're right.", "quantities": [{"quantity": "the reaction's energy, in eV", "methods_and_checks": ["Plane-wave PAW DFT. rev-vdW-DF2 made the structures and vibrations, from starts that learned potentials proposed, and r²SCAN+rVV10, optB88-vdW and RPBE are single points on those structures. optB88-vdW is close kin to rev-vdW-DF2, so their agreement shows little, and RPBE has no dispersion, so it binds large fragments too weakly. A star marks what is adsorbed. Each fragment is alone in its cell on a clean face, where a film that grows is crowded and rough. Energies are electronic, with no zero-point energy unless they say so. Against 9 binding energies of H, O and small molecules on Ru, Rh and Ir, derived from measurements, the mean absolute error was 0.33 eV (29% of the mean size) in rev-vdW-DF2, 0.49 (43%) in r²SCAN+rVV10, 0.33 (29%) in optB88-vdW and 0.29 (25%) in RPBE. In rev-vdW-DF2, all of them were too strong. RPBE's error is mostly that of NH₃ and two alkanes, which it binds too weakly or not at all. In rev-vdW-DF2, 7 differences between them of over 0.2 eV (0.61 on average) were 25% off, and 100% had the right sign. So rev-vdW-DF2 missed our pass mark (0.2 eV and 25%, with differences under 50% off and 85% right in sign). Trends between faces are barely tested. No measured case had a halogen, a precursor or a large ligand, or was on Mo or a compound."], "members": [{"member": "Cu(111)", "rev-vdW-DF2": 0.27, "r²SCAN+rVV10": 0.05, "optB88-vdW": 0.24, "RPBE": 0.29}, {"member": "Ir(100)", "rev-vdW-DF2": -0.23, "r²SCAN+rVV10": -0.32, "optB88-vdW": -0.22, "RPBE": -0.25}, {"member": "Ir(211)", "rev-vdW-DF2": -0.98, "r²SCAN+rVV10": -1.1, "optB88-vdW": -0.88, "RPBE": -0.95}, {"member": "NiSi(010)", "note": "CHCCHC* moves an atom of the slab by 1.18 Å, so it doesn't simply lie on the face as that was cut.", "rev-vdW-DF2": 0.34, "r²SCAN+rVV10": 0.36, "optB88-vdW": 0.33, "RPBE": 0.39}, {"member": "Rh(100)", "rev-vdW-DF2": -0.22, "r²SCAN+rVV10": -0.35, "optB88-vdW": -0.22, "RPBE": -0.23}, {"member": "Ru(0001)", "rev-vdW-DF2": -0.01, "r²SCAN+rVV10": -0.11, "optB88-vdW": 0.06, "RPBE": 0.03}, {"member": "Ru(10-11)", "rev-vdW-DF2": -0.27, "r²SCAN+rVV10": -0.38, "optB88-vdW": -0.16, "RPBE": -0.22}, {"member": "Ru(10-15)", "rev-vdW-DF2": -1.03, "r²SCAN+rVV10": -1.12, "optB88-vdW": -0.98, "RPBE": -0.98}], "agreement": {"margin": 0.05, "all methods but RPBE": {"on_each_member's_sign": {"agree": 6, "disagree": 1, "too_close_to_tell": 1}, "on_each_pair's_order": {"agree": 24, "disagree": 1, "too_close_to_tell": 3}}, "all methods": {"on_each_member's_sign": {"agree": 6, "disagree": 1, "too_close_to_tell": 1}, "on_each_pair's_order": {"agree": 24, "disagree": 1, "too_close_to_tell": 3}}, "r²SCAN+rVV10 against rev-vdW-DF2": {"on_each_member's_sign": {"agree": 6, "disagree": 0, "too_close_to_tell": 2}, "on_each_pair's_order": {"agree": 24, "disagree": 0, "too_close_to_tell": 4}, "mean_difference": -0.105, "mean_absolute_difference_as_percent_of_the_mean_size": 26.3, "mean_absolute_difference_in_changes_between_members_as_percent_of_their_mean_size": 11.9}, "optB88-vdW against rev-vdW-DF2": {"on_each_member's_sign": {"agree": 7, "disagree": 0, "too_close_to_tell": 1}, "on_each_pair's_order": {"agree": 24, "disagree": 0, "too_close_to_tell": 4}, "mean_difference": 0.0375, "mean_absolute_difference_as_percent_of_the_mean_size": 11.3, "mean_absolute_difference_in_changes_between_members_as_percent_of_their_mean_size": 10.7}, "RPBE against rev-vdW-DF2": {"on_each_member's_sign": {"agree": 7, "disagree": 0, "too_close_to_tell": 1}, "on_each_pair's_order": {"agree": 24, "disagree": 0, "too_close_to_tell": 4}, "mean_difference": 0.0263, "mean_absolute_difference_as_percent_of_the_mean_size": 8.1, "mean_absolute_difference_in_changes_between_members_as_percent_of_their_mean_size": 5.4}}}, {"quantity": "the barrier, as the rise from the reactants to the highest of them, the top and the products, in eV", "methods_and_checks": ["Plane-wave PAW DFT. rev-vdW-DF2 made the structures and vibrations, from starts that learned potentials proposed, and r²SCAN+rVV10, optB88-vdW and RPBE are single points on those structures. optB88-vdW is close kin to rev-vdW-DF2, so their agreement shows little, and RPBE has no dispersion, so it binds large fragments too weakly. A star marks what is adsorbed. Each fragment is alone in its cell on a clean face, where a film that grows is crowded and rough. Energies are electronic, with no zero-point energy unless they say so. Against 15 barriers of small molecules on Ru, Rh, Ir and NiAl, derived from measurements (three are those of functionals that match molecular beams, one of them RPBE), the mean absolute error was 0.41 eV (46% of the mean size) in rev-vdW-DF2, 0.50 (55%) in r²SCAN+rVV10, 0.35 (39%) in optB88-vdW and 0.16 (18%) in RPBE. On average rev-vdW-DF2 put the 7 from the gas 0.56 eV (77%) too low, the 5 splittings on the surface 0.29 eV (31%) too low and the 3 recombinations 0.28 eV (22%) too high. In rev-vdW-DF2, 29 differences between them of over 0.2 eV (0.87 on average) were 58% off, and 86% had the right sign. So rev-vdW-DF2 missed our pass mark (0.2 eV and 25%, with differences under 50% off and 85% right in sign). RPBE met it. Trends between faces are barely tested. No measured case had a halogen, a precursor or a large ligand, or was on Mo or a silicide."], "members": [{"member": "Cu(111)", "rev-vdW-DF2": 1.03, "r²SCAN+rVV10": 1.04, "optB88-vdW": 0.96, "RPBE": 1.02}, {"member": "Ir(100)", "rev-vdW-DF2": 1.36, "r²SCAN+rVV10": 1.38, "optB88-vdW": 1.4, "RPBE": 1.36}, {"member": "Ir(211)", "rev-vdW-DF2": 1.43, "r²SCAN+rVV10": 1.43, "optB88-vdW": 1.4, "RPBE": 1.35}, {"member": "NiSi(010)", "note": "CHCCHC* moves an atom of the slab by 1.18 Å, so it doesn't simply lie on the face as that was cut. The top moves an atom of the slab by 1.21 Å, so it doesn't simply lie on the face as that was cut.", "rev-vdW-DF2": 1.34, "r²SCAN+rVV10": 1.39, "optB88-vdW": 1.28, "RPBE": 1.32}, {"member": "Rh(100)", "rev-vdW-DF2": 0.94, "r²SCAN+rVV10": 0.91, "optB88-vdW": 0.99, "RPBE": 0.96}, {"member": "Ru(0001)", "rev-vdW-DF2": 1.23, "r²SCAN+rVV10": 1.24, "optB88-vdW": 1.31, "RPBE": 1.3}, {"member": "Ru(10-11)", "note": "The C–C distance is already 2.19 Å in the minimum before this saddle, which is past what counts as a bond.", "rev-vdW-DF2": 0.92, "r²SCAN+rVV10": 0.92, "optB88-vdW": 0.94, "RPBE": 1.0}, {"member": "Ru(10-15)", "rev-vdW-DF2": 0.98, "r²SCAN+rVV10": 1.07, "optB88-vdW": 1.09, "RPBE": 1.14}], "agreement": {"margin": 0.05, "all methods but RPBE": {"on_each_member's_sign": {"agree": 8, "disagree": 0}, "on_each_pair's_order": {"agree": 19, "disagree": 0, "too_close_to_tell": 9}}, "all methods": {"on_each_member's_sign": {"agree": 8, "disagree": 0}, "on_each_pair's_order": {"agree": 18, "disagree": 0, "too_close_to_tell": 10}}, "r²SCAN+rVV10 against rev-vdW-DF2": {"on_each_member's_sign": {"agree": 8, "disagree": 0}, "on_each_pair's_order": {"agree": 22, "disagree": 0, "too_close_to_tell": 6}, "mean_difference": 0.0187, "mean_absolute_difference_as_percent_of_the_mean_size": 2.3, "mean_absolute_difference_in_changes_between_members_as_percent_of_their_mean_size": 16.5}, "optB88-vdW against rev-vdW-DF2": {"on_each_member's_sign": {"agree": 8, "disagree": 0}, "on_each_pair's_order": {"agree": 20, "disagree": 0, "too_close_to_tell": 8}, "mean_difference": 0.0175, "mean_absolute_difference_as_percent_of_the_mean_size": 5.0, "mean_absolute_difference_in_changes_between_members_as_percent_of_their_mean_size": 31.9}, "RPBE against rev-vdW-DF2": {"on_each_member's_sign": {"agree": 8, "disagree": 0}, "on_each_pair's_order": {"agree": 19, "disagree": 0, "too_close_to_tell": 9}, "mean_difference": 0.0275, "mean_absolute_difference_as_percent_of_the_mean_size": 4.8, "mean_absolute_difference_in_changes_between_members_as_percent_of_their_mean_size": 35.1}}}]}